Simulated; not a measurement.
{"formula": "LaPt", "space_group": "Cmcm", "property": "core-level shift in X-ray photoemission", "of": {"line": "Pt 4f", "reference": "platinum, in space group 225"}, "method": {"name": "r²SCAN without spin–orbit coupling, with a core electron lifted to the Fermi level on one atom in a supercell of 48 atoms, and the valence electrons relaxed (ΔSCF). Our own script subtracts the reference crystal's result", "program": "VASP 6.6.1", "known_error": "In our tests on 43 lines of metals it missed the measured shifts by 0.3 eV on average, and Pd's and Pt's in intermetallics were about 0.6 too high."}, "notes": ["A positive shift is a higher binding energy than the reference's. The initial-state part is from the level's depth in the ground state, and the screening part is positive where the hole is screened less well than in the reference. Satellites, vibrations and surfaces are left out.", "The level's depth is from the crystal's own cell, and the screening part from two runs of the supercell with the same settings, with the hole and without. There the hole's atom is a species of its own, and the others may have softer PAW files.", "The reference was calculated at its measured structure."], "values": {"binding_energy_from_the_fermi_level_eV": 71.73, "binding_energy_shift_eV": 0.66, "initial_state_part_eV": -0.07, "screening_part_eV": 0.72, "counted_from": "the Fermi level", "reference_counted_from": "the Fermi level"}, "structure": {"cell": {"a": 3.987, "b": 11.176, "c": 4.541}, "sites": [["La", "4c", 0, 0.1352, 0.25], ["Pt", "4c", 0, 0.4081, 0.25]], "relaxed_in": "r²SCAN", "starting_structure": "a calculated one from the Materials Project"}, "ground_state": {"method": "r²SCAN", "program": "our DFT code", "energy_above_hull_meV_per_atom": 0, "magnetic_order": "none"}, "repeats": [{"of": "a core-hole calculation", "report": ["Binding energies of Pt 4f7/2 by our DFT code in r²SCAN, with a hole in the same supercell and on the same scale: Pt 71.63 eV. Their zero is corrected by VASP's finer mesh of k-points, so this doesn't check where that lies. Less VASP's initial-state estimate, they leave a mean screening shift of +0.63 eV. Whether the crystal is treated as a metal is taken from VASP.", "The second screening shift is our DFT code's whole shift less VASP's initial-state estimate, so it includes any difference between the codes' ground-state levels."], "run_times": {"this_calculation": ["Our DFT code, r²SCAN ΔSCF core-level binding energy from a ground state and a core-hole run, 2 runs: 19 s (27 atoms, 4×4×4 k-mesh) and 3.0 min (48 atoms, 3×3×3 k-mesh) on 16 vCPUs (AMD EPYC)."]}}], "run_times": {"this_property": ["Its runs, timed or not, include those on its reference."]}}